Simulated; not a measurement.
{"formula": "Ti2MnRh", "space_group": "Fm-3m", "property": "Bader charges", "method": {"name": "r²SCAN, with Bader's analysis of the density", "program": "our DFT code", "known_error": "In our tests on over 100 crystals, our DFT code's and VASP's mean charges of an element differed by 0.01 e in the median, and by about 0.3 e at most, in perchlorates, where our DFT code's match a calculation with all the electrons."}, "notes": ["A Bader charge is not an oxidation state: in a salt it's usually smaller, and in an alloy it also counts how the atoms share the space.", "Our own script averages the atoms' charges, and gives any maximum of the density on a bond between two like atoms of a non-metal or metalloid to those atoms.", "Electrons between the atoms, as in an electride, count as an atom's unless the density has a maximum there."], "structure": {"cell": {"a": 6.047}, "sites": [["Ti", "8c", 0.25, 0.25, 0.25], ["Mn", "4a", 0, 0, 0], ["Rh", "4b", 0.5, 0.5, 0.5]], "relaxed_in": "r²SCAN", "starting_structure": "a calculated one from the Open Quantum Materials Database"}, "values": {"mean_charges_e": {"Ti": 1.36, "Mn": -0.75, "Rh": -1.97}, "mean_basin_volumes_Å3": {"Ti": 9.5, "Mn": 15.2, "Rh": 21.1}}, "ground_state": {"method": "r²SCAN", "program": "our DFT code", "energy_above_hull_meV_per_atom": 52, "magnetic_order": "none"}, "notes_on_the_results": {"notes": ["The remaining notes are on the crystal's structure and ground state.", "The crystal lies 52 meV per atom above another structure of this formula, one from OQMD in space group P4/mmm."]}, "run_times": {"this_property": ["Our DFT code, r²SCAN single point with Bader charges (4 atoms, 16×16×16 k-mesh): 14 s on 4 vCPUs (Intel Xeon)."]}}